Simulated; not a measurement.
{"formula": "Pb2MnWO6", "space_group": "Fm-3m", "property": "lattice thermal conductivity", "of": {"temperature_K": 300}, "method": {"name": "harmonic phonons by finite displacements in r²SCAN+U", "program": "Our DFT code for the forces and phonopy 4.13 for the interpolation, with our own scripts for the force constants and sums", "known_error": "In our tests of r²SCAN, 11 of 136 crystals with a measured structure had an imaginary mode, and in 7 crystals whose lowest mode was at 20i to 73i cm⁻¹, VASP's lay within 9 cm⁻¹ of it."}, "notes": ["Its magnetic state has less symmetry than its space group, as has any distortion that comes with it, which can split modes, and where it makes two kinds of one named point, the softer is listed.", "The vibrations are calculated without spin–orbit coupling, which can shift them with such heavy atoms.", "The remaining notes are on the crystal's structure and ground state.", "A real form can lie above another if it is made at high pressure or temperature. DFT can also misrank two forms, as r²SCAN puts rutile above anatase, and hcp Co above bcc.", "In our tests on oxides, the gap in r²SCAN with a U missed measured ones by 0.5 eV on average, and was about as often too wide as too narrow.", "With spin–orbit coupling a gap in r²SCAN+U is usually too narrow, so it needn't be nearer the real one than the gap without.", "r²SCAN+U can choose the wrong magnetic order, or give one to a crystal that really has none."], "caution": "Some of these results are doubtful; see the notes after them.", "values": {"conductivity_W_per_m_K": null}, "structure": {"cell": {"a": 8.101}, "sites": [["Pb", "8c", 0.25, 0.25, 0.25], ["Mn", "4a", 0, 0, 0], ["W", "4b", 0.5, 0.5, 0.5], ["O", "24e", 0.2633, 0, 0]], "relaxed_in": "r²SCAN+U (U = 1.7 eV on Mn and 3 eV on W)", "starting_structure": "a calculated one from the Materials Project"}, "ground_state": {"method": "r²SCAN+U", "program": "our DFT code", "energy_above_hull_meV_per_atom": 44, "magnetic_order": "antiferromagnetic"}, "notes_on_the_results": {"notes": ["No conductivity was calculated, since the Boltzmann equation needs every phonon to be real.", "There are imaginary modes at 4 of the 4 wavevectors that were calculated. The lowest calculated mode is 169i cm⁻¹ at Γ. It has 100% of its kinetic energy on O. O moves furthest. So the crystal would distort at 0 K, unless zero-point motion prevents it. Heat can make such a structure stable, which harmonic phonons can't show.", "The remaining notes are on the crystal's structure and ground state.", "The crystal lies 44 meV per atom above another structure of this formula, one from the Materials Project in space group Pnma."]}, "run_times": {"this_property": ["Our DFT code, r²SCAN+U single point (20 atoms, 108 k-points, spin-polarised): 33 s on 4 vCPUs (AMD EPYC).", "Our DFT code, r²SCAN+U single point, 34 runs (spin-polarised): from 28 s (20 atoms, 108 k-points) to 90 s (40 atoms, 54 k-points) on 16 vCPUs (AMD EPYC), summing to 33 min.", "Our DFT code, PBEsol+U single point, 2 runs (20 atoms, spin-polarised): 12 s (32 k-points) and 29 s (196 k-points) on 4 vCPUs (AMD EPYC).", "Our DFT code, PBEsol+U relaxation (20 atoms, 32 k-points, spin-polarised, 9 steps): 33 s on 4 vCPUs (AMD EPYC).", "Our DFT code, PBEsol+U single point with band energies, 3 runs (20 atoms, 196 k-points, spin-polarised): from 12 s (bands at 12 k-points) to 15 s (bands at 47 k-points) on 16 vCPUs (AMD EPYC), summing to 41 s.", "Our DFT code, PBEsol+U DFPT permittivity and Born charges with their ground state (20 atoms, 64 k-points, further k-points of its own for the field's response, spin-polarised): 54 s on 16 vCPUs (AMD EPYC).", "phonopy, phonon spectrum and thermal properties from given force constants (10 atoms): 4 s on 4 vCPUs (Intel Xeon).", "phonopy, phonon density of states from given force constants (10 atoms): 2 s on 4 vCPUs (Intel Xeon).", "Together these used 9.3 vCPU-hours."]}}